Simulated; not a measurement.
{"material": "amorphous Si₉₄Al₆ oxynitride with 81% N", "family": "silicate glasses and oxynitrides", "design": {"base": "Si", "second": "Al", "second_percent": 6, "third": null, "third_percent": 0, "fourth": null, "fourth_percent": 0, "nitrogen": 81}, "nominal_atomic_percent": {"Al": 2.5, "N": 47.28, "O": 11.09, "Si": 39.13}, "method": "One cell of this glass, which learned potentials quenched from the melt and DFT then relaxed. One cell's values scatter about the glass's. Springs kept the hot anions from pairing. So fast a quench leaves more disorder than a real glass has, and the composition may really crystallise or unmix. VASP then calculated the cells in r²SCAN+rVV10 at one k-point, without spin. A cell counts as relaxed if no force is over 0.15 eV/Å. A learned potential proposes how the ions follow a strain or a field, and directions in which it slides are pinned. That can leave one cell's modulus a fifth too high. The moduli are Voigt's averages, an upper bound. Neighbours are counted within 1.32 times the cation's usual distance to its three nearest anions, and their means are over the cations. The mean bond length averages each kind of bond's median. The formation energy is from the elements' crystals and molecules, whose runs had their own cutoff and k-meshes, with no correction. The electrons' responses are plain r²SCAN's. The spectrum is of independent electrons on a finer mesh, with the empty bands raised by HSE06's shift. Tauc's line is fitted where α is 30,000 to 200,000 per cm, and no gap is given where it ends well below the cells' lowest transitions. The index is at 633 nm, from ε∞ in a finite field, with that spectrum's dispersion.", "check_against_measurements": {"summary": "Against measurements on dense films and bulk glasses of oxides and oxynitrides, this method's mean error, and its root-mean-square error in a change, were: density 1% low and 5% (45 cases); Young's modulus 18% low and 21% (29 cases); index 1% high and 3% (34 cases); dielectric constant κ 3% low and 37% (76 cases); Tauc gap 13% low and 23% (31 cases, and 1 with no value). Over amorphous materials of all sorts, they were 1% high and 2% for 50 bond lengths, and 1% high and 13% for 53 coordination numbers. No formation energy or thermal conductivity was compared.", "properties": {"density": {"bar": "met", "least_change_taken_as_resolved": "12%"}, "Young's modulus": {"bar": "missed, with an error in a change of 21% (23% among films), against a bar of 11% and 64% for predicting no change", "least_change_taken_as_resolved": "26%"}, "refractive index": {"bar": "missed, with an error in a change of 4.1% among films, against a bar of 3.5% and 19% for predicting no change", "least_change_taken_as_resolved": "7%"}, "dielectric constant κ": {"bar": "missed, with an error in a change of 37% (45% among films), against a bar of 15% and 90% for predicting no change", "least_change_taken_as_resolved": "45%"}, "Tauc gap": {"bar": "missed, with an error in a change of 23%, against a bar of 9% and 39% for predicting no change", "least_change_taken_as_resolved": "26%"}, "mean bond length": {"bar": "missed, with an error in a change of 2.7% among films, against a bar of 2% and 22% for predicting no change", "least_change_taken_as_resolved": "4%"}, "mean coordination number": {"bar": "missed, with an error in a change of 13% (15% among films), against a bar of 10% and 69% for predicting no change", "least_change_taken_as_resolved": "17%"}}}, "atoms_in_the_cell": {"Al": 3, "N": 49, "O": 11, "Si": 40}, "density_g_per_cm3": 3.027, "youngs_modulus_gpa": 236.965, "mean_coordination": 4.047, "mean_bond_length_angstrom": 1.742, "formation_energy_ev_per_atom": -1.385, "static_dielectric_constant": 8.378, "refractive_index": 1.971, "tauc_gap_ev": 4.58, "bulk_modulus_gpa": 160.248, "shear_modulus_gpa": 94.518, "electronic_dielectric_constant": 3.785, "hse06_gap_between_levels_at_gamma_ev": 4.465, "failures": [], "structure_from_the_learned_potential": {"cubic_cell_side_angstrom": 10.423, "positions_angstrom": {"Al": [[6.179, 0.111, 4.152], [8.68, 8.195, 8.014], [2.024, 5.183, 1.068]], "N": [[8.093, 4.602, 1.066], [3.019, 3.588, 1.273], [3.655, 1.73, 7.728], [0.571, 10.275, 0.006], [2.968, 2.611, 5.307], [7.627, 9.418, 2.124], [0.03, 9.723, 5.217], [9.851, 1.814, 9.751], [5.17, 9.352, 3.123], [2.874, 9.321, 1.339], [3.729, 1.25, 0.085], [2.192, 10.423, 6.504], [3.784, 1.189, 2.912], [1.742, 7.788, 7.054], [4.695, 0.552, 5.442], [6.156, 2.573, 6.807], [5.526, 9.393, 0.297], [5.7, 3.831, 1.464], [4.598, 3.863, 9.101], [2.558, 9.275, 4.086], [0.919, 2.504, 6.983], [8.72, 3.017, 5.23], [8.111, 10.201, 9.886], [0.5, 7.226, 4.647], [7.088, 4.846, 3.816], [2.062, 5.172, 7.847], [9.65, 3.98, 7.964], [6.908, 8.159, 8.513], [6.29, 6.963, 2.104], [9.88, 9.756, 7.748], [9.834, 4.944, 3.243], [4.229, 8.5, 6.357], [4.324, 3.882, 3.846], [7.619, 0.395, 5.37], [3.508, 5.863, 5.626], [3.273, 9.219, 9.039], [0.209, 8.712, 2.39], [3.461, 5.748, 0.013], [6.953, 5.259, 7.754], [8.372, 7.374, 3.687], [7.213, 3.036, 9.384], [0.298, 5.214, 0.418], [8.765, 7.206, 0.839], [4.542, 6.612, 7.957], [8.988, 5.628, 5.821], [6.186, 2.164, 4.017], [8.485, 8.214, 6.216], [9.386, 6.611, 8.6], [1.385, 4.861, 5.19]], "O": [[1.538, 1.394, 1.777], [1.922, 5.893, 2.663], [5.878, 0.226, 8.22], [10.146, 2.934, 1.586], [0.901, 7.699, 10.364], [8.707, 1.77, 7.427], [6.292, 6.092, 10.129], [7.221, 1.734, 1.261], [9.438, 0.667, 1.851], [1.947, 3.05, 9.315], [5.975, 6.942, 5.023]], "Si": [[0.872, 8.821, 3.98], [8.053, 0.333, 1.146], [6.845, 6.574, 3.688], [9.73, 2.757, 6.577], [1.183, 9.004, 0.911], [0.143, 1.448, 0.945], [0.893, 9.344, 6.748], [8.936, 8.219, 2.26], [4.725, 6.925, 6.024], [9.725, 4.441, 1.569], [6.217, 6.641, 8.605], [5.87, 3.771, 3.235], [6.061, 8.715, 1.827], [8.764, 2.635, 8.851], [2.362, 1.693, 6.584], [6.555, 9.609, 9.321], [3.548, 9.86, 2.815], [9.771, 0.118, 9.324], [1.906, 6.16, 6.32], [8.885, 9.822, 5.909], [10.077, 6.655, 10.212], [1.081, 3.793, 8.156], [3.449, 2.349, 9.255], [3.424, 9.729, 5.523], [6.201, 3.7, 8.16], [3.03, 1.929, 1.562], [7.361, 6.181, 0.934], [3.07, 4.313, 4.922], [3.533, 5.384, 8.789], [3.339, 8.215, 7.824], [7.1, 3.248, 0.679], [9.237, 7.187, 5.148], [0.833, 5.716, 3.815], [5.143, 1.16, 7.106], [7.245, 2.1, 5.451], [8.676, 4.561, 4.462], [4.343, 4.355, 0.574], [8.723, 5.442, 7.543], [3.835, 9.884, 10.41], [4.276, 2.097, 4.294]]}}, "structure_relaxed_by_dft": {"cubic_cell_side_angstrom": 10.427, "positions_angstrom": {"Al": [[6.173, 0.112, 4.157], [8.69, 8.201, 8.009], [2.026, 5.194, 1.081]], "N": [[8.098, 4.613, 1.066], [3.013, 3.585, 1.266], [3.659, 1.724, 7.733], [0.561, 10.286, 0.017], [2.984, 2.617, 5.318], [7.625, 9.419, 2.122], [0.036, 9.746, 5.227], [9.856, 1.818, 9.75], [5.168, 9.36, 3.128], [2.873, 9.329, 1.334], [3.73, 1.252, 0.09], [2.193, 10.42, 6.514], [3.771, 1.186, 2.917], [1.761, 7.779, 7.05], [4.7, 0.546, 5.451], [6.157, 2.574, 6.806], [5.531, 9.397, 0.298], [5.698, 3.838, 1.458], [4.594, 3.866, 9.1], [2.552, 9.276, 4.091], [0.922, 2.511, 6.982], [8.726, 3.016, 5.234], [8.103, 10.216, 9.896], [0.476, 7.245, 4.631], [7.093, 4.842, 3.812], [2.062, 5.164, 7.876], [9.647, 3.979, 7.962], [6.916, 8.168, 8.508], [6.287, 6.966, 2.097], [9.888, 9.746, 7.769], [9.847, 4.942, 3.248], [4.234, 8.491, 6.355], [4.316, 3.882, 3.826], [7.619, 0.392, 5.361], [3.552, 5.821, 5.674], [3.29, 9.239, 9.028], [0.208, 8.722, 2.385], [3.464, 5.75, 0.028], [6.949, 5.269, 7.744], [8.369, 7.374, 3.678], [7.211, 3.05, 9.382], [0.304, 5.212, 0.41], [8.772, 7.213, 0.829], [4.54, 6.622, 7.981], [8.99, 5.625, 5.817], [6.183, 2.165, 4.024], [8.487, 8.22, 6.211], [9.403, 6.615, 8.593], [1.414, 4.883, 5.196]], "O": [[1.529, 1.398, 1.775], [1.922, 5.905, 2.672], [5.89, 0.232, 8.22], [10.138, 2.937, 1.583], [0.902, 7.709, 10.366], [8.704, 1.764, 7.431], [6.308, 6.097, 10.124], [7.215, 1.747, 1.26], [9.428, 0.674, 1.854], [1.945, 3.024, 9.317], [5.982, 6.934, 5.021]], "Si": [[0.863, 8.831, 3.982], [8.039, 0.338, 1.153], [6.844, 6.573, 3.679], [9.736, 2.753, 6.579], [1.187, 9.014, 0.91], [0.131, 1.453, 0.948], [0.899, 9.338, 6.764], [8.939, 8.223, 2.255], [4.741, 6.92, 6.037], [9.73, 4.449, 1.571], [6.223, 6.651, 8.604], [5.869, 3.771, 3.23], [6.055, 8.718, 1.832], [8.761, 2.635, 8.856], [2.366, 1.69, 6.588], [6.559, 9.613, 9.325], [3.542, 9.863, 2.818], [9.765, 0.117, 9.336], [1.939, 6.135, 6.358], [8.886, 9.824, 5.897], [10.086, 6.657, 10.21], [1.076, 3.785, 8.172], [3.453, 2.347, 9.259], [3.425, 9.728, 5.529], [6.196, 3.71, 8.152], [3.023, 1.928, 1.565], [7.368, 6.19, 0.933], [3.087, 4.313, 4.923], [3.533, 5.386, 8.812], [3.356, 8.209, 7.833], [7.101, 3.26, 0.675], [9.232, 7.188, 5.141], [0.833, 5.73, 3.83], [5.143, 1.158, 7.106], [7.253, 2.1, 5.456], [8.682, 4.561, 4.46], [4.339, 4.35, 0.576], [8.727, 5.45, 7.536], [3.841, 9.892, 10.408], [4.278, 2.095, 4.294]]}}, "run_times": ["melt and quench on the learned potential PET-MAD-S 1.6 (with VASP's single points, to correct its pressure), 6 runs (96 to 103 atoms): 6,168 to 6,521 s each on 4 vCPUs (AMD EPYC).", "r²SCAN+rVV10 relaxation in VASP, 6 runs (96 to 103 atoms): 171 to 472 s each on 16 vCPUs (AMD EPYC, Intel Xeon).", "r²SCAN response to a field in VASP, 4 runs (96 to 103 atoms): 891 to 1,230 s each on 16 vCPUs (AMD EPYC).", "r²SCAN+rVV10 force constants in VASP, 4 runs (96 to 103 atoms): 361 to 569 s each on 16 vCPUs (AMD EPYC, Intel Xeon).", "r²SCAN+rVV10 elastic constants in VASP, 6 runs (96 to 103 atoms): 626 to 773 s each on 16 vCPUs (AMD EPYC, Intel Xeon).", "HSE06 levels in VASP, 4 runs (96 to 103 atoms): 86 to 145 s each on 16 vCPUs (AMD EPYC, Intel Xeon).", "r²SCAN optical spectrum in VASP, 4 runs (96 to 103 atoms): 323 to 638 s each on 16 vCPUs (AMD EPYC, Intel Xeon)."]}